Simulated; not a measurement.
{"formula": "SiC", "space_group": "R3m", "property": "Seebeck coefficient against doping and temperature", "of": {"carriers": "holes"}, "method": {"name": "Boltzmann equation at a constant relaxation time, on r²SCAN's bands with spin–orbit coupling", "program": "Our DFT code and BoltzTraP2 26.3.1"}, "notes": ["BoltzTraP2 interpolated the bands from 254 k-points that symmetry leaves distinct, and misses further points near the edges by about 5 meV.", "Each mass is that of one parabolic band with as many holes and the same conductivity or Seebeck coefficient.", "The values without an axis are for grains of all orientations side by side.", "While one sign of carrier conducts, the coefficient depends on how the relaxation time changes with energy, and not on its length. The second set of values has scattering in proportion to the density of states, which in doped crystals missed measurements by more, nearly always falling short, and sometimes had the wrong sign.", "Doping only moves the Fermi level in the static crystal's bands, which is crude at 10²¹ per cm³. Phonon drag and polarons are left out, and whether the crystal can be so doped or so heated isn't calculated.", "The remaining notes are on the crystal's structure and ground state.", "The gap in r²SCAN is typically 20 to 30% too narrow, by our tests."], "caution": "Some of these results are doubtful; see the notes after them.", "values": {"net_doping_per_cm3": [1e+18, 1e+19, 1e+20, 1e+21], "seebeck_coefficient_microvolt_per_K": {"300 K": [607, 410, 218, 64], "600 K": [690, 492, 296, 116], "900 K": [738, 540, 343, 156]}, "seebeck_coefficient_with_scattering_by_density_of_states_microvolt_per_K": {"300 K": [553, 357, 174, 42], "600 K": [644, 446, 252, 83], "900 K": [693, 495, 298, 118]}, "seebeck_coefficient_by_axis_microvolt_per_K": {"a": {"300 K": [605, 407, 216, 65], "600 K": [691, 493, 297, 121], "900 K": [743, 545, 348, 163]}, "c": {"300 K": [612, 415, 223, 62], "600 K": [688, 490, 293, 106], "900 K": [727, 529, 331, 138]}}, "conductivity_over_relaxation_time_1e18_per_ohm_m_s": {"300 K": [0.023, 0.23, 2.4, 24], "600 K": [0.024, 0.24, 2.4, 23], "900 K": [0.023, 0.23, 2.3, 22]}, "conductivity_over_relaxation_time_by_axis_1e18_per_ohm_m_s": {"a": {"300 K": [0.024, 0.24, 2.5, 25], "600 K": [0.025, 0.25, 2.5, 24], "900 K": [0.024, 0.24, 2.4, 24]}, "c": {"300 K": [0.021, 0.21, 2.1, 22], "600 K": [0.022, 0.22, 2.2, 21], "900 K": [0.021, 0.2, 2.0, 19]}}, "fermi_level_below_the_valence_band_top_eV": {"300 K": [-0.11, -0.05, 0.02, 0.16], "600 K": [-0.28, -0.16, -0.04, 0.14], "900 K": [-0.47, -0.29, -0.11, 0.12]}, "conductivity_mass_in_electron_masses": {"300 K": [1.2, 1.2, 1.2, 1.2], "600 K": [1.2, 1.2, 1.2, 1.2], "900 K": [1.2, 1.2, 1.2, 1.3]}, "seebeck_mass_in_electron_masses": {"300 K": [2.4, 2.4, 2.4, 2.2], "600 K": [2.3, 2.3, 2.3, 2.2], "900 K": [2.2, 2.2, 2.2, 2.2]}, "highest_power_factor_over_relaxation_time_1e10_W_per_m_K2_s": {"300 K": 13, "600 K": 33, "900 K": 54}, "doping_at_that_power_factor_per_cm3": {"300 K": 3e+20, "600 K": 6e+20, "900 K": 1e+21}, "seebeck_coefficient_at_that_power_factor_microvolt_per_K": {"300 K": 137, "600 K": 151, "900 K": 156}, "gap_of_these_bands_eV": 2.32}, "structure": {"cell": {"a": 3.078, "c": 37.775}, "sites": [["Si", "3a", 0, 0, 0], ["Si", "3a", 0, 0, 0.1334], ["Si", "3a", 0, 0, 0.2668], ["Si", "3a", 0, 0, 0.5334], ["Si", "3a", 0, 0, 0.7334], ["C", "3a", 0, 0, 0.05], ["C", "3a", 0, 0, 0.1833], ["C", "3a", 0, 0, 0.3167], ["C", "3a", 0, 0, 0.5835], ["C", "3a", 0, 0, 0.7835]], "relaxed_in": "r²SCAN", "starting_structure": "a calculated one from the Materials Project"}, "ground_state": {"method": "r²SCAN", "program": "our DFT code", "energy_above_hull_meV_per_atom": 0, "magnetic_order": "none"}, "notes_on_the_results": {"notes": ["The bands have a gap of 2.32 eV, against a gap of 2.32 eV without spin–orbit coupling.", "Within 0.3 eV of their top, the valence bands have maxima at Γ (one valley, shared by 2 bands) and at the zone-boundary point k = (0, 0, 1.5) (one valley, shared by 2 bands, 0.16 eV lower). Here k is in the reciprocal axes of the conventional cell. Valleys with a barrier of under 15 meV between them count as one.", "The highest power factor is sought among the dopings of 10¹⁷ to 10²¹ per cm³ that give the coefficient the carriers' own sign, and leave the Fermi level within 0.5 eV of the gap. At 900 K it is still rising at one of those limits.", "The remaining notes are on the crystal's structure and ground state.", "Another structure of this formula is level with the crystal within the error of its estimate. The estimate rests on a stored DFT result in VASP's r²SCAN, shifted by a fit to the scale of our DFT code's r²SCAN. Only the shift depends on a structure that a learned potential relaxed."], "on_the_method": {"known_error": "In our only tests with gaps over 1 eV in r²SCAN, on three oxides and TiCoSb, whose gaps reach 2.2 eV, it fell short of all 14 measured coefficients, typically by a third."}}, "run_times": {"this_property": ["Our DFT code, r²SCAN+SOC single point with band energies, 3 runs (10 atoms, 121 k-points): from 7 s (bands at 40 k-points) to 22 s (bands at 128 k-points) on 16 vCPUs (AMD EPYC), summing to 39 s.", "BoltzTraP2, band interpolation and Boltzmann transport (10 atoms, 26 bands, 254 irreducible k-points): 12 s on 4 vCPUs (Intel Xeon).", "BoltzTraP2, band interpolation and search for valleys (10 atoms, 26 bands, 254 irreducible k-points): 9 s on 4 vCPUs (Intel Xeon).", "Together these used 12 vCPU-minutes."]}}